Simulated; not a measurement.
{"formula": "FrBiF6", "space_group": "R-3", "property": "spin–orbit splittings at the band edges", "method": {"name": "r²SCAN with spin–orbit coupling", "program": "dft", "known_error": "In our tests on 11 semiconductors with no atom heavier than tellurium, r²SCAN's split-off energies were typically 5% under the measured ones (in Carrier and Wei, arXiv:cond-mat/0403409), while its gaps are usually too narrow, and its spin splittings have had only one test against measurement (Sakano et al., arXiv:1205.3005)."}, "notes": ["The bands, and so the gap, were made self-consistent with spin–orbit coupling, with no atom moved.", "The crystal has an inversion, which with time reversal keeps every level twofold, so no band's spins are split.", "Coordinates of k are in the reciprocal axes of the conventional cell.", "The remaining notes are on the crystal's structure and ground state.", "Nearly all the compounds of Fr from which the hull is built are copies of like elements' compounds, so a missing competing phase is likelier than usual.", "The gap of a halide in r²SCAN is typically 25 to 35% too narrow, by our tests.", "With spin–orbit coupling a gap in r²SCAN is usually too narrow, so it needn't be nearer the real one than the gap without."], "values": {"r²SCAN_gap_without_the_coupling_eV": 3.91, "r²SCAN_gap_with_the_coupling_eV": 3.59, "valence_top_at": "zone-boundary point k = (0.5, 0, 0.5)", "conduction_bottom_at": "Γ", "valence_spin_splitting_meV": 0, "valence_spin_splitting_coefficient_α_eV_Å": 0, "conduction_spin_splitting_meV": 0, "conduction_spin_splitting_coefficient_α_eV_Å": 0}, "structure": {"cell": {"a": 8.078, "c": 8.345}, "sites": [["Fr", "3a", 0, 0, 0], ["Bi", "3b", 0, 0, 0.5], ["F", "18f", 0.0473, 0.2198, 0.642]], "relaxed_in": "r²SCAN", "starting_structure": "a guess, made by putting other elements into another crystal's structure, with its cell estimated from like compounds, by learned potentials and a fit to DFT's volumes"}, "ground_state": {"method": "r²SCAN", "program": "dft", "energy_above_hull_meV_per_atom": 0, "magnetic_order": "none"}, "notes_on_the_results": {"notes": ["Without the coupling, neither edge is a threefold level that lies clear of the other bands, so no split-off energy is given."]}, "run_times": {"this_property": ["r²SCAN+SOC single point with band energies (8 atoms, 81 k-points, with a search for the band edges over many further k-points): 33 s on 16 vCPUs (AMD EPYC)."]}}